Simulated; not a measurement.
{"formula": "Ca2TmBiO6", "space_group": "R3", "property": "relaxed structure and formation energy", "method": {"name": "r²SCAN", "program": "our DFT code", "known_error": "On compounds of trivalent lanthanides with 4f in the core in our tests, it missed measured volumes by 1.5% and five formation enthalpies by 0.1 eV per atom on average. Its competing phases and elements may have used any of our builds. Put on one zero, their energies agreed within 0.13 meV per atom in nine of ten, but about one magnetic run in fifty ended in another state."}, "notes": ["A learned potential took the relaxation's first steps, and DFT finished it. No distortion of lower symmetry was looked for, except any that an order of spins or orbitals brings, so the crystal may be unstable against one.", "The values with spin–orbit coupling rest on a further run, with no atom moved. All the others leave it out. In our tests on four compounds of Pb, formation energies lay 0.12 eV per atom below measured enthalpies on average without the coupling, and 0.03 below with it.", "The hull is built from a list of measured and predicted phases of these elements, in the same method. Most of those were relaxed by a learned potential and then loosely by DFT, which in a few left the potential's cell as it was.", "A label such as Ca1 counts that element's sites, in the structure's order.", "Our list of phases has no other structure of this formula, so none was compared.", "Tm is calculated as trivalent, with its 4f electrons held in the core, so their moment and levels are left out. Its PAW file is pslibrary's, regenerated with an added f projector that was set by agreement with VASP.", "Holding 4f in the core leaves false steps in formation energy from one lanthanide to the next. In our tests against measurement, and relative to La₂O₃, the sesquioxides in plain r²SCAN are bound too weakly by 0.4 eV for each Pr, 0.25 for Nd and 0.1 for Sm, and too strongly by up to 0.1 for Tb to Er and 0.2 for Tm. Gd's and Lu's, with 4f in the valence, are 0.15 and 0.2 too weak on that scale. The steps are smaller in alloys. The energy above the hull mostly cancels these steps. A frozen 4f shell overstates the lanthanides' contraction. In our r²SCAN tests against measured cells, insulators' volumes were typically 2% too large with Pr or Nd and 1 to 2% too small with Dy to Tm, against 0.5% too large with Y, La or Lu. Tm's empty 4f level may really lie below the conduction band, and narrow the gap.", "The gap in r²SCAN is usually too narrow, unless a real 4f level lies inside it.", "Its values with spin–orbit coupling are our DFT code's without it, plus the changes that VASP finds in r²SCAN, since our DFT code can't add it with our PAW files that hold 4f electrons in the core."], "values": {"formation_energy_eV_per_atom": -2.701, "energy_above_hull_meV_per_atom": 0, "band_gap_eV": 2.72, "gap_is_direct": false, "least_direct_gap_eV": 2.91, "density_g_per_cm3": 6.59, "volume_Å3_per_atom": 13.96, "magnetic_order_without_4f_moments": "none", "formation_energy_with_spin_orbit_eV_per_atom": -2.66, "band_gap_with_spin_orbit_eV": 2.73, "least_direct_gap_with_spin_orbit_eV": 2.92, "dimensions_of_bonding": 3, "is_polar": true, "nearest_neighbours_Å": {"Bi–O": 2.09, "Tm–O": 2.16, "Ca–O": 2.32}, "neighbours": {"Ca1": "6 O (3 at 2.32 and 3 at 2.48 Å)", "Ca2": "6 O (3 at 2.34 and 3 at 2.47 Å)", "Tm": "6 O (3 at 2.16 and 3 at 2.27 Å) [TmO₆ octahedron, angles 82 to 100°]", "Bi": "6 O (3 at 2.09 and 3 at 2.13 Å) [BiO₆ octahedron, angles 84 to 97°]", "O1": "1 Bi at 2.09 Å, 1 Tm at 2.27 Å and 2 Ca at 2.34 and 2.48 Å", "O2": "1 Bi at 2.13 Å, 1 Tm at 2.16 Å and 2 Ca at 2.32 and 2.47 Å"}, "shortest_distances_of_other_pairs_Å": {"Ca–Bi": 3.21, "Ca–Tm": 3.26}, "lowest_mixture_of_other_formulas": [{"formula": "Ca4Bi2O9", "space_group": "P2_1/c", "share_of_atoms": 0.75, "formation_energy_eV_per_atom": -2.258, "structure_is_by_analogy": true}, {"formula": "Tm2O3", "space_group": "Ia-3", "share_of_atoms": 0.25, "formation_energy_eV_per_atom": -4.015, "structure_is_from": "the Materials Project"}], "energy_above_that_mixture_meV_per_atom": -3}, "structure": {"cell": {"a": 5.74, "c": 14.676}, "sites": [["Ca", "3a", 0, 0, 0], ["Ca", "3a", 0, 0, 0.4988], ["Tm", "3a", 0, 0, 0.2223], ["Bi", "3a", 0, 0, 0.7176], ["O", "9b", 0.0644, 0.3437, 0.7884], ["O", "9b", 0.0701, 0.7077, 0.2915]], "relaxed_in": "r²SCAN", "before_relaxation": {"source": "a calculated one from the Alexandria database", "space_group": "R3", "cell": {"a": 5.8, "c": 14.916}, "sites": [["Ca", "3a", 0, 0, 0], ["Ca", "3a", 0, 0, 0.4988], ["Tm", "3a", 0, 0, 0.2213], ["Bi", "3a", 0, 0, 0.7162], ["O", "9b", 0.0634, 0.3472, 0.7868], ["O", "9b", 0.067, 0.7053, 0.2891]]}}, "notes_on_the_results": {"notes": ["Through its 6 O, Ca1 shares a face with 1 Tm, edges with 3 Bi, and corners with 6 Ca (Ca–O–Ca 117 to 119°) and 3 Tm. Through its 6 O, Ca2 shares a face with 1 Bi, edges with 3 Tm, and corners with 6 Ca (Ca–O–Ca 117 to 119°) and 3 Bi. Through its 6 O, Tm shares a face with 1 Ca, edges with 3 Ca, and corners with 3 Ca and 6 Bi. Through its 6 O, Bi shares a face with 1 Ca, edges with 3 Ca, and corners with 3 Ca and 6 Tm.", "The formation energy is relative to fcc Ca, hcp Tm (taken without spin, though weak 5d moments would lower that metal by about 25 meV per atom in r²SCAN with 4f frozen), rhombohedral Bi and O₂ molecules.", "No moments survive from a start with parallel spins.", "The band gap is indirect, from the zone-boundary point k = (0.5, 0, 0.5) to Γ. The least direct gap lies at Γ. Here k is in the reciprocal axes of the conventional cell.", "In VASP's r²SCAN, the gap with spin–orbit coupling is 2.72 eV, against 2.71 eV without it."]}, "run_times": {"relaxation_and_ground_state": ["The learned potential PET-OMat, first guess at the structure, which DFT may not use (10 atoms): 7 s on 4 vCPUs (AMD EPYC).", "Our DFT code, r²SCAN single point, 2 runs (10 atoms): 11 s (4×4×4 k-mesh, spin-polarised) and 18 s (320 k-points) on 4 vCPUs (Intel Xeon).", "Our DFT code, r²SCAN relaxation (10 atoms, 4×4×4 k-mesh, 6 steps): 12 s on 4 vCPUs (Intel Xeon).", "Our DFT code, r²SCAN single point with band energies, 2 runs (10 atoms, 4×4×4 k-mesh): 10 s (bands at 25 k-points) and 17 s (bands at 81 k-points) on 4 vCPUs (Intel Xeon)."]}}